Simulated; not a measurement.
{"formula": "SrUO2(SeO3)2", "space_group": "P-1", "property": "band gap", "method": {"name": "HSE06, without phonons or spin–orbit coupling, but for the values that name the coupling", "program": "dft"}, "notes": ["HSE06's band edges were sought on its k-mesh, at points where the ground state's bands lie at or near their edges, and where its own levels pointed to a narrower gap. So a place that symmetry doesn't fix is usually taken from those bands, and is only rough.", "The change that spin–orbit coupling makes to the gap is from HSE06 made self-consistent with it.", "Coordinates of k are in the reciprocal axes of the conventional cell."], "structure": {"cell": {"a": 5.713, "b": 6.804, "c": 11.316, "alpha": 104.49, "beta": 93.83, "gamma": 109.58}, "sites": [["Sr", "2i", 0.1671, 0.2511, 0.4385], ["U", "2i", 0.3326, 0.7382, 0.8361], ["Se", "2i", 0.1953, 0.1892, 0.8762], ["Se", "2i", 0.2282, 0.6945, 0.342], ["O", "2i", 0.0583, 0.5177, 0.6562], ["O", "2i", 0.0628, 0.6643, 0.909], ["O", "2i", 0.1818, 0.9814, 0.7514], ["O", "2i", 0.1784, 0.8961, 0.4434], ["O", "2i", 0.3814, 0.4143, 0.8426], ["O", "2i", 0.402, 0.1336, 0.9695], ["O", "2i", 0.4005, 0.1888, 0.2428], ["O", "2i", 0.422, 0.6246, 0.4257]], "relaxed_in": "r²SCAN", "starting_structure": "a measured one from the Crystallography Open Database"}, "values": {"band_gap_eV": 3.77, "gap_type": "indirect, but nearly direct", "valence_top_at": "near k = (0.18, 0.21, −0.63)", "conduction_bottom_at": "zone-boundary point k = (0.5, 0, −0.5)", "least_direct_gap_eV": 3.79, "least_direct_gap_at": "near k = (0.18, 0.21, −0.63)", "band_gap_with_spin_orbit_eV": 3.57, "least_direct_gap_with_spin_orbit_eV": 3.59}, "ground_state": {"method": "r²SCAN", "program": "dft", "energy_above_hull_meV_per_atom": 0, "band_gap_eV": 2.23, "band_gap_with_spin_orbit_eV": 2.02, "magnetic_order": "none"}, "notes_on_the_results": {"notes": ["A uranyl group also absorbs light from about 2.5 eV (Skrodzki et al., 2018, Sci. Rep. 8, 11629), by an excitation within the group, which a band gap leaves out."]}, "run_times": {"this_property": ["HSE06 single point with band energies (24 atoms, 30 k-points, bands at 9 k-points): 4.3 min on 32 vCPUs (AMD EPYC).", "HSE06 single point with band energies (24 atoms, 12 k-points, bands at 4 k-points): 2.4 min on 16 vCPUs (AMD EPYC).", "HSE06+SOC single point with band energies (24 atoms, 12 k-points, bands at 4 k-points): 10 min on 32 vCPUs (AMD EPYC).", "Together these used 8.3 vCPU-hours."]}}